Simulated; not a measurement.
{"film": "amorphous In–Zn oxide (In:Zn = 1:5)", "defect": "one Cl in place of an O", "series": "Cl atoms in place of O in amorphous In–Zn oxide (In:Zn = 1:5), from site to site", "method": "Plane-wave PAW DFT in our DFT code, at the one k-point (¼, ¼, ¼) and at the film's own fixed lattice. r²SCAN found the structures, with the middle of a smooth cutoff at 330 eV in the searches and then at 540 eV. HSE06, DD-PBE0 and HISS are single points at those structures, at 510 eV. DD-PBE0 has 1/ε∞ = 0.253 of exact exchange, by the film's calculated ε∞, and HISS is a double range-separated hybrid. An even number of electrons was relaxed without spin, and then tested for a lower magnetic state in r²SCAN, but not in the hybrids. \"HSE06, relaxed\" is no single point, but has each structure converged again in HSE06. At each charge DFT relaxed starting structures about the site. Where a first round of those gave a form of the wanted sort, with an even number of electrons, a learned potential proposed more. The lowest form of that sort was taken, which needn't be the lowest in the cell. Where hops were searched, it then settled, step by step, into any lower minimum that it reaches with its charge kept, either over less than 0.2 eV or, if that minimum is no hop away, by a way no higher than its lowest hop. The film wasn't annealed about it. At +1 it's the ion Cl⁻ at the chosen O's site, or within 2.5 Å of it. At −1, r²SCAN searched for a form that traps two further electrons on metals, of which one lies within 4.2 Å of that site or of the ion. Where there is none, or the level (+1/−1) lies over the conduction edge, it's a shallow donor as far as this search shows, and any such trap is at most metastable. Its starts had the ion at or beside its site, so that form and level are for an ion that has had no time to diffuse away. Parting into a neutral vacancy and a distant ion is often lower, and is estimated apart, where both were calculated. That adds the vacancy's formation energy to that of the added ion that is its cell's lowest in r²SCAN, with no interaction or barrier. Charge 0 wasn't searched, since all three traps of one electron that we tested gave it to the band in a larger cell. A formation energy has the Fermi level at the same method's conduction edge, counts Cl from ½Cl₂ and O from ½O₂ at rest, and has Kumagai and Oba's correction for a charge's images. A level (q/q′) is the Fermi level at which those charges' lowest forms tie. Unless they say otherwise, levels are counted from the same method's conduction edge in the perfect cell, with its atoms at rest, so a positive one is in the band. The valence edge is that cell's highest filled level, and a level under it means that the holes would rather be in the band. Two charges' forms may lie at different places, and what is calculated from both then includes the energy of that move. The edges are from a 2×2×2 mesh through Γ. Electrons that spread over more than a quarter of the atoms are the band's, and give no value. Atoms' charges and spins, lengths and harmonic wavenumbers are r²SCAN's, the last with all but the defect's own atoms held. A free energy adds the ideal gases, those atoms' modes and an O₂'s spin states, less the chosen O's three modes for each O of the film that those atoms include or replace, and no other change in the film's vibrations or edges. To see whether the glass itself had relaxed, each of r²SCAN's forms was undone and relaxed, which can miss a gain. A form one hop away wasn't, and may include one. It's the end of a hop that was recorded, and others may end lower. In, Ga and Zn count as bonded to O, F or N within 2.65, 2.35 and 2.5 Å, and to Cl within 0.35 more. Two anions are bonded within 2.1 Å, or 2.3 with Cl. A metal's count of O leaves out an added O₂. Its bond to O is broken or made if it passes that length by 0.15 Å on both sides. Coordinates are in Å from the middle of the defect's anions, or from the O that has most of a lone hole, as are a form's distances to the chosen site and to other forms. The film's change leaves out any atom that is added or taken out, with its bonds.", "film's_making": "The film is modelled by 6 cubic, periodic and stoichiometric cells of 150 atoms, with no surface and no hydrogen of their own. A learned potential cooled each from a melt, at 30 K/ps from 1,900 to 700 K, at no pressure. Most compositions were cooled more slowly, but those like this one then tend to crystallise. 2 more of this film's cells were dropped for beginning to crystallise. r²SCAN relaxed the cells to zero pressure, though a cube keeps a shear stress of about 1 GPa, and aged them: it put a vacancy (neutral, and +2) or a proton at each O, or a hydride beside each metal atom, relaxed, undid that and relaxed again, and kept any form that was over 0.04 eV lower with no O–O or metal–metal bond. A wider search can still find lower ones. A sputtered or ALD film isn't made so, and its structure may differ.", "known_errors": "At 30 sites of ten such defects in three compositions, r²SCAN's search was repeated with up to twice the starts and other random shakes. Of their 55 forms, 51 kept their energy within 0.05 eV. The other four differed by 0.3 to 0.5 eV (20 to 35% of r²SCAN's mean gap), two each way, so a search can miss a lower form. The two that fell were among the five traps beside F or Cl, so the level (+1/−1) may well be too high, there by 0.15 eV. In cells four times as large, relaxed again in r²SCAN at the lower cutoff and with no new search, 55 formation energies moved by 0.13 eV, and 39 levels by 0.12 (root mean squares; both about 9% of that gap). Those of charged added O, of two holes and of two trapped electrons moved by up to 0.5. At the same structures, 16 r²SCAN levels differed in VASP by 0.04 eV, and 47 formation energies by 0.08 (root mean squares; 3 and 6% of that gap). At 15 sites this defect's formation energy at +1 was higher there, by 0.13 eV (9%) on average, for a reason that we haven't traced. From each method's conduction edge, 27 two-electron levels of added O, and of N, F or Cl in an O's place, lay on average 0.60 eV higher in r²SCAN than in the RPA with G₀W₀'s edge, and 0.42 higher in HSE06 (20 and 14% of G₀W₀'s gap). DD-PBE0's and HISS's differed from the RPA's by 2 and 4% of it (root mean squares).", "lab_check": "No energy or level of this defect in an amorphous film was compared with a measurement, so those and their trends with composition are unchecked. In crystals, the enthalpies of making ZnCl₂, GaCl₃ and InCl₃ from their metals' oxides and Cl₂, with O₂ given off, were compared with measured ones, at 298 K and with r²SCAN's harmonic modes. HSE06's were 0.06 eV off for each Cl (a root mean square; 25% of these small enthalpies), within our bar of 0.2 eV, r²SCAN's 28%, DD-PBE0's 24% and HISS's 9%. HSE06's changes between metals were off by 12% of the measured changes, within our bar of 50%. None has dispersion, which would lower these open crystals, so errors may cancel there. HSE06's gap of amorphous InGaZnO₄ is 21% under measured ones, and DD-PBE0's and HISS's are 8 to 9% over.", "cell": {"atoms": "In12 Zn60 O78", "side_Å": 12.22, "film's_density_g/cm³": 5.92}, "site": "cell 6, site 120 (Zn4), an O that was chosen at random, apart from its cell's others", "that_O_in_the_perfect_film": {"its_metals_(and_how_many_O_each_has)": "Zn at 1.96 Å (4 O), Zn at 1.99 Å (4 O), Zn at 2.01 Å (4 O), Zn at 2.09 Å (4 O)", "Bader_charge_e": -1.29, "electron's_potential_energy_over_the_mean_at_O_eV": 0.04, "atoms_within_3.5_Å_of_it_xyz": "O 0.00 0.00 0.00; Zn -0.78 1.77 -0.29; Zn 1.95 0.19 -0.34; Zn 0.17 0.02 2.01; Zn -0.69 -0.28 -1.95; Zn -1.86 -1.54 0.81; O -2.44 -0.74 -0.95; O 2.14 1.71 0.85; O 1.79 -0.06 -2.34; O -0.86 1.70 -2.35; O -1.69 -0.48 2.54; O 1.72 -1.13 2.43; O -0.50 -2.90 1.31; O 2.77 -1.65 -0.32; O -2.58 1.93 0.50; In 1.59 -2.75 0.97; O 0.24 1.69 3.04"}, "cell's_gap_eV": {"r²SCAN": 0.99, "HSE06": 2.12, "DD-PBE0": 2.84, "HISS": 3.03, "HSE06, relaxed": 2.14}, "calculated_static_permittivity_in_the_correction": 12.1, "charges": [{"charge": "+1", "starting_structures": "26", "it_is": "a chloride ion", "its_anions": [{"atom": "Cl", "its_metals_(and_how_many_O_each_has)": "Zn at 2.30 Å (3 O), Zn at 2.42 Å (4 O), Zn at 2.42 Å (4 O), Zn at 2.79 Å (4 O), Zn at 2.79 Å (4 O)", "Bader_charge_e": -0.66}], "from_the_chosen_site_Å": 0.33, "film's_change": {"furthest_move": "O by 1.46 Å", "move_over_0.5_Å": "24 O, 16 Zn and 2 In", "bonds_broken": "3 In–O and 14 Zn–O", "bonds_made": "2 In–O and 15 Zn–O"}, "atoms_within_3.5_Å_xyz": "Cl 0.00 0.00 0.00; Zn -1.87 0.82 -1.05; Zn 2.17 -0.03 -1.07; Zn -0.11 0.19 2.41; Zn -2.05 -1.73 0.75; Zn -0.69 -1.42 -2.30; O -2.31 -1.14 -1.19; O 2.03 1.93 -0.67; O 1.72 -0.65 2.35; O 1.26 -0.96 -2.55; O -1.97 -0.47 2.29; O 0.47 2.10 2.19; O -0.51 -2.96 1.01; In 1.54 -2.50 1.30; Zn 0.94 3.04 0.47; O 2.67 -1.91 -0.40; O -3.07 1.65 0.20", "its_own_atoms'_wavenumbers_cm⁻¹": [284, 248, 159], "formation_energy_eV": {"r²SCAN": 0.72, "HSE06": 1.07, "DD-PBE0": 1.37, "HISS": 1.33}, "of_which_the_images'_correction_in_r²SCAN_eV": 0.04, "to_add_for_a_free_energy_eV": {"against": "1 bar of Cl₂ and 0.2 bar of O₂"}}, {"charge": "−1", "starting_structures": "43, of which 31 shared their charge with a band, or had no bond to hold it", "it_is": "a chloride ion, with two electrons trapped near it", "its_anions": [{"atom": "Cl", "its_metals_(and_how_many_O_each_has)": "Zn at 2.39 Å (4 O), Zn at 2.46 Å (4 O), Zn at 2.51 Å (2 O), In at 2.95 Å (5 O)", "Bader_charge_e": -0.67}], "trapped_electrons": {"of_the_highest_filled_level": "Zn with 3 O has 15% (and gains 0.39 e), Zn with 3 O has 12% (and gains 0.37 e), Zn with 2 O has 11% (and gains 0.36 e)", "closest_of_those_metals": "Zn–Zn at 2.43 Å, against 2.95 in the perfect film"}, "from_the_chosen_site_Å": 2.01, "film's_change": {"furthest_move": "O by 1.67 Å", "move_over_0.5_Å": "7 O, 7 Zn and 1 In", "bonds_broken": "1 In–O and 5 Zn–O", "bonds_made": "1 In–O and 5 Zn–O"}, "atoms_within_3.5_Å_xyz": "Cl 0.00 0.00 0.00; Zn 2.23 -0.64 -0.58; Zn -1.75 1.31 -1.13; Zn 1.17 1.59 1.55; O 2.43 -0.03 1.32; O -0.95 0.25 -2.63; O -1.70 -2.20 -0.91; In 1.08 -1.33 2.40; O -2.87 0.64 0.43; Zn 0.97 0.78 -2.87; O -1.03 -1.50 2.68; Zn 0.15 -3.15 -0.75; O 1.81 -2.29 -1.47; O 2.67 0.78 -1.80; O 0.58 -3.10 1.19; Zn -2.51 -0.25 2.27; Zn -1.12 -1.75 -2.71; Zn -3.23 -0.91 -0.70; Zn -1.10 3.05 1.22", "its_own_atoms'_wavenumbers_cm⁻¹": [291, 193, 132], "trapped_electrons'_Kohn–Sham_level_from_the_conduction_edge_eV": {"r²SCAN": 0.2, "HSE06": -0.33, "DD-PBE0": -0.99, "HISS": -0.77, "HSE06, relaxed": -0.49}, "formation_energy_eV": {"r²SCAN": 3.57, "HSE06": 3.61, "DD-PBE0": 3.3, "HISS": 3.5, "HSE06, relaxed": 3.57}, "of_which_the_images'_correction_in_r²SCAN_eV": 0.1, "to_add_for_a_free_energy_eV": {"against": "1 bar of Cl₂ and 0.2 bar of O₂"}}], "between_the_charges'_forms_in_r²SCAN_Å": {"+1 and −1": 2.1}, "levels_from_the_conduction_edge_eV": {"(+1/−1)": {"r²SCAN": 1.43, "HSE06": 1.27, "DD-PBE0": 0.96, "HISS": 1.09}}, "stablest_of_these_charges_at_the_conduction_edge,_before_any_hop": {"r²SCAN": "+1", "HSE06": "+1", "DD-PBE0": "+1", "HISS": "+1"}, "those_methods_agree_on_it": true, "formation_energy_of_this_site's_bare_vacancy,_before_any_settling_elsewhere,_by_charge_eV": {"+2": {"r²SCAN": 2.62, "HSE06": 2.78, "DD-PBE0": 3.42, "HISS": 3.78, "HSE06, relaxed": 2.78}, "0": {"r²SCAN": 3.54, "HSE06": 3.37, "DD-PBE0": 3.39, "HISS": 3.81, "HSE06, relaxed": 3.36}}, "energy_of_filling_it_from_½Cl₂,_with_electrons_at_the_conduction_edge_eV": {"from charge 0 to +1": {"r²SCAN": -2.82, "HSE06": -2.3, "DD-PBE0": -2.02, "HISS": -2.48}, "from charge +2 to +1": {"r²SCAN": -1.9, "HSE06": -1.71, "DD-PBE0": -2.05, "HISS": -2.44}}, "if_it_parts_into_that_vacancy_and_a_distant_ion": {"added_ions_compared_in_this_cell": 1, "formation_energy_of_the_lowest_at_−1_eV": {"r²SCAN": -0.55, "HSE06": -0.51, "DD-PBE0": -0.85, "HISS": -1.29, "HSE06, relaxed": -0.53}, "its_sum_with_the_neutral_vacancy's_eV": {"r²SCAN": 2.98, "HSE06": 2.86, "DD-PBE0": 2.54, "HISS": 2.52, "HSE06, relaxed": 2.82}, "that_sum_over_the_searched_form_at_−1_eV": {"r²SCAN": -0.59, "HSE06": -0.75, "DD-PBE0": -0.76, "HISS": -0.99, "HSE06, relaxed": -0.75}, "level_(+1/−1)_with_that_sum,_from_the_conduction_edge_eV": {"r²SCAN": 1.13, "HSE06": 0.89, "DD-PBE0": 0.58, "HISS": 0.59}, "note": "The bare vacancy is shallow in r²SCAN, so the band may take its electrons."}, "notes": ["At charge +1, this is the form into which it settled while its hops were searched, 0.38 eV under the first search's lowest in r²SCAN. ", "At charge −1 the ion lies 2.0 Å from its site, so that form may be better seen as an added ion near a neutral vacancy.", "At charge +1, relaxing in HSE06 led to another structure, with a move of 0.6 Å, so that has no value.", "At charge −1, in r²SCAN, the highest filled level lies over the conduction edge or within 0.3 eV of it, so in a larger cell the band may take its electrons.", "At charge −1, the film doesn't go back once the defect is undone, but in r²SCAN stays 0.60 eV over where it began.", "In r²SCAN, HSE06, DD-PBE0 and HISS it's a shallow donor here, unless the ion can leave its site behind, and this form at −1 is at most metastable."], "note_on_the_runs": "A run of rough relaxations has up to four, with the time of all and the steps of the longest.", "run_times": ["rough r²SCAN relaxations of a search, in our DFT code, 36 runs (150 atoms): 69 to 2,935 s each on 4 vCPUs (AMD EPYC, AMD EPYC 9755, Intel Xeon).", "relaxations with a learned potential, and not DFT (150 atoms): 5 s on one shared H100.", "r²SCAN relaxation and single point, in our DFT code, 7 runs (150 atoms): 115 to 277 s each on 8 vCPUs (AMD EPYC, Intel Xeon, Intel Xeon 6975P-C).", "single points in HSE06, DD-PBE0, HISS, with the search for lower states, in our DFT code, 3 runs (150 atoms): 44 to 50 s each on one H100.", "HSE06 relaxation and single point, in our DFT code, 3 runs (150 atoms): 21 to 22 s each on one H100.", "r²SCAN force constants by finite differences, in our DFT code, 4 runs (150 atoms): 145 to 299 s each on 8 vCPUs (AMD EPYC, AMD EPYC 9755, Intel Xeon).", "the molecule Cl₂ in each method, with its modes, in our DFT code (2 atoms): 140 s on 8 vCPUs (AMD EPYC).", "the molecule O₂ in each method, in our DFT code (2 atoms): 44 s on one H200.", "rough r²SCAN relaxations of a search, in our DFT code (150 atoms): 28 s on 8 vCPUs (AMD EPYC).", "single points in HSE06, DD-PBE0, HISS, with the search for lower states, in our DFT code (150 atoms): 672 s on 16 vCPUs (Intel Xeon).", "HSE06 relaxation and single point, in our DFT code (150 atoms): 268 s on 16 vCPUs (AMD EPYC).", "single points in r²SCAN, HSE06, DD-PBE0, HISS, with the search for lower states, in our DFT code (150 atoms): 3,629 s on 16 vCPUs (AMD EPYC).", "single points in HSE06, with the search for lower states, in our DFT code (150 atoms): 1,256 s on 16 vCPUs (AMD EPYC)."]}